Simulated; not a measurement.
{"formula": "Ba6Y2Al4O15", "space_group": "P2/c", "property": "refractive index and optical absorption", "method": {"name": "r²SCAN by independent particles, moved to HSE06's gap, without excitons, local fields, phonons or spin–orbit coupling", "program": "dft", "known_error": "In our tests on 54 crystals with direct gaps over 1.2 eV, it missed the refractive index measured below the gap by 3% on average, while Abbe numbers were about a quarter too high, and absorption near the edge was often only half the measured."}, "notes": ["The remaining notes are on the crystal's structure and ground state.", "The gap in r²SCAN is typically 20 to 30% too narrow, by our tests."], "values": {"refractive_index_at_long_wavelengths": 1.83, "electronic_permittivity": 3.35, "refractive_index_at_589_nm": 1.86, "refractive_index_at_589_nm_by_polarisation": {"at 26° from a": 1.85, "along b": 1.85, "at 25° from c": 1.87}, "birefringence_at_long_wavelengths": 0.02, "birefringence_at_589_nm": 0.021, "abbe_number": 46, "onset_of_direct_absorption_at_1_per_μm_eV": 5.84, "onset_above_band_gap_eV": 0.29, "onset_of_direct_absorption_at_10_per_μm_eV": 6.65, "direct_absorption_at_589_nm_per_μm": 0, "efficiency_of_an_ideal_solar_cell_0.5_μm_thick_by_direct_absorption_percent": 0.0}, "structure": {"cell": {"a": 7.841, "b": 5.906, "c": 18.361, "beta": 91.6}, "sites": [["Ba", "2e", 0, 0.2281, 0.25], ["Ba", "2f", 0.5, 0.1796, 0.25], ["Ba", "4g", 0.0295, 0.2482, 0.5902], ["Ba", "4g", 0.4983, 0.2551, 0.5822], ["Y", "4g", 0.2469, 0.2491, 0.4107], ["Al", "4g", 0.2215, 0.2668, 0.7679], ["Al", "4g", 0.2471, 0.2475, 0.0562], ["O", "2e", 0, 0.7107, 0.25], ["O", "4g", 0.0567, 0.262, 0.1068], ["O", "4g", 0.2344, -0.0014, 0.0019], ["O", "4g", 0.2356, 0.4832, 0.9953], ["O", "4g", 0.2452, 0.0454, 0.833], ["O", "4g", 0.2711, 0.4764, 0.312], ["O", "4g", 0.3098, 0.1811, 0.6872], ["O", "4g", 0.4602, 0.2531, 0.092]], "relaxed_in": "r²SCAN", "starting_structure": "a calculated one from the Materials Project"}, "ground_state": {"method": "r²SCAN", "program": "dft", "energy_above_hull_meV_per_atom": 0, "magnetic_order": "none"}, "notes_on_the_results": {"notes": ["Every transition is moved up by 0.97 eV, which makes the least direct gap 5.55 eV, as in HSE06. That is also its band gap.", "The transition across r²SCAN's least direct gap, at Γ, is forbidden or nearly so: its Kane energy 2|p|²/m is under 0.01 eV. The first transition at that point whose mean Kane energy is 1 eV or more lies 1.21 eV higher.", "Some polarisation reaches 1 per μm at 5.77 eV, and at 5.98 eV all of them do, a spread of 0.21 eV. The first polarisation lies perpendicular to the bc plane and the last at 41° from a, 44° apart.", "Up to 13 eV, the mean ε₂, smoothed by 0.1 eV, has a peak of 4.8 at 9.0 eV.", "The onsets share the error of HSE06's gap. In our tests on crystals other than halides to which it gave 4 to 6 eV, HSE06 missed 14 measured band gaps by 0.4 eV on average, nearly always too narrow, and 28 edges of absorption by as much, either way."]}, "run_times": {"this_property": ["HSE06 single point with band energies (54 atoms, 8 k-points, bands at 5 k-points): 88 s on 32 vCPUs (Intel Xeon).", "r²SCAN single point with independent-particle optics (54 atoms, 24 k-points, 12-point k-mesh for the optics, 438 bands, k·p interpolation between the k-points): 1.8 min on 16 vCPUs (Intel Xeon).", "r²SCAN single point with independent-particle optics (54 atoms, 24 k-points, 1 k-point for the optics, 187 empty bands): 61 s on 16 vCPUs (Intel Xeon).", "Together these used 92 vCPU-minutes."]}}